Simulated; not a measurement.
{"formula": "Pr2NpO6", "space_group": "Pnnm", "property": "refractive index and optical absorption", "method": {"name": "r²SCAN by independent particles, moved to HSE06's gap, without excitons, local fields, phonons or spin–orbit coupling", "program": "our DFT code", "known_error": "We have no test on magnets or with 4f electrons held in the core, and in our tests on 54 other crystals with direct gaps over 1.2 eV, it missed the refractive index measured below the gap by 3% on average."}, "notes": ["Spin–orbit coupling, which is left out, splits a partly filled f shell, and may change the gap and this spectrum markedly.", "The onsets share the error of HSE06's gap. We have no test on such magnets, and in our tests on four magnetic dioxides of actinides HSE06 missed the measured gap by 0.3 eV on average.", "The remaining notes are on the crystal's structure and ground state.", "Pr is calculated as trivalent, with its 4f electrons held in the core, so their moment and levels are left out. Its PAW file is pslibrary's, regenerated with an added f projector that was set by agreement with VASP.", "Pr's filled 4f level can really lie above the anions' bands, and narrow the gap greatly.", "A partly filled 5f shell has several states in r²SCAN, and a calculation can end in one that is up to 0.1 eV per atom above the lowest, with another gap and another ranking of the magnetic orders.", "The ground state's moments on neptunium are the spins alone, without the orbital moments that spin–orbit coupling brings. The real moments on neptunium, and their order, may be quite different, or they may vanish.", "r²SCAN puts the filled 5f levels of neptunium too high and the empty ones too low, so the real gap may be much wider than r²SCAN's, as it was by 1.5 to 2 eV in our tests of three dioxides.", "With spin–orbit coupling a gap in r²SCAN is usually too narrow, so it needn't be nearer the real one than the gap without.", "The ground state's values with spin–orbit coupling are our DFT code's without it, plus the changes that VASP finds in r²SCAN, since our DFT code can't add it with our PAW files that hold 4f electrons in the core.", "r²SCAN can choose the wrong magnetic order, or give one to a crystal that really has none."], "caution": "Some of these results are doubtful; see the notes after them.", "structure": {"cell": {"a": 5.859, "b": 5.909, "c": 9.484}, "sites": [["Pr", "4e", 0, 0, 0.2099], ["Np", "2c", 0, 0.5, 0], ["O", "4g", 0.1642, 0.2044, 0], ["O", "8h", 0.1984, 0.6505, 0.1589]], "relaxed_in": "r²SCAN", "starting_structure": "a calculated one from the Alexandria database"}, "values": {"refractive_index_at_long_wavelengths": 1.89, "electronic_permittivity": 3.58, "refractive_index_at_589_nm": 1.93, "refractive_index_at_589_nm_by_polarisation": {"along a": 1.88, "along b": 1.98, "along c": 1.92}, "birefringence_at_long_wavelengths": 0.097, "birefringence_at_589_nm": 0.102, "abbe_number": 36, "onset_of_direct_absorption_at_1_per_μm_eV": 5.16, "onset_above_band_gap_eV": 1.08, "onset_of_direct_absorption_at_10_per_μm_eV": 5.33, "direct_absorption_at_589_nm_per_μm": 0, "efficiency_of_an_ideal_solar_cell_0.5_μm_thick_by_direct_absorption_percent": 0.0}, "ground_state": {"method": "r²SCAN", "program": "our DFT code", "energy_above_hull_meV_per_atom": 15, "magnetic_order_without_4f_moments": "ferromagnetic", "kind_of_order_is_decided_in_this_method": false}, "notes_on_the_results": {"notes": ["Every transition is moved up by 2.07 eV, which makes the least direct gap 4.13 eV, as in HSE06. The band gap in HSE06 is 4.08 eV, and without phonons nothing is absorbed between the two.", "The transition across r²SCAN's least direct gap, at Γ, is forbidden or nearly so: its Kane energy 2|p|²/m is under 0.01 eV. No transition at that point up to 3.0 eV higher has a mean Kane energy of 1 eV.", "Direct absorption that is under 1 per μm, but can still matter in a thick piece, begins at the least direct gap of 4.13 eV.", "Some polarisation reaches 1 per μm at 4.71 eV, but from 4.73 to 5.14 eV none does, and only at 5.18 eV do they all. By axis, it is first reached at 5.16 eV along a, 5.18 eV along b and 4.71 eV along c. In between, the strongest absorption falls back to 0.08 per μm, at 5.03 eV.", "Up to 11 eV, the mean ε₂, smoothed by 0.1 eV, has peaks of 2.8 at 5.7 eV, 4.8 at 8.5 eV, 4.4 at 9.3 eV and 4.1 at 9.9 eV.", "The shift exceeds the gap that it corrects, so the strength of the absorption near the edge is uncertain. Where that absorption is strong, the index is uncertain too, even at long wavelengths. In a magnet one shift for all transitions is crude, and those within an ion's own shell, which colour many such crystals, are missing. With Np, spin–orbit coupling could lower the edge by anything from almost nothing to about 1.2 eV, and no value from this spectrum is corrected for that. If p, d or f levels of Np form a band edge, spin–orbit coupling mixes them, which can brighten a weak or forbidden transition, though not one that parity forbids, and can shrink the spread between polarisations. The 4f electrons of Pr are held in the core, so every transition from or to them is missing, and the real crystal can absorb light below these onsets. r²SCAN misplaces the f levels of Np, so the transitions from or to them are unreliable.", "A weaker band lies below the main absorption, and the onset at 1 per μm may be either's.", "The remaining notes are on the crystal's structure and ground state.", "The magnetic order is undecided, since the lowest states are too close to rank with confidence.", "The ground state's band edges weren't searched for again with spin–orbit coupling, so its gap with that may be too wide."]}, "run_times": {"this_property": ["Our DFT code, HSE06 single point with band energies, 2 runs (18 atoms, 24 k-points, bands at 5 k-points, spin-polarised): 7.5 to 10 min each on 16 vCPUs (Intel Xeon).", "Our DFT code, PBEsol+U single point, 2 runs (18 atoms, 8 k-points, spin-polarised): 24 to 34 s each on 4 vCPUs (Intel Xeon).", "Our DFT code, PBEsol+U search for the lowest filling of the orbitals (18 atoms, 8 k-points, spin-polarised, light settings): 4.8 min on 4 vCPUs (Intel Xeon).", "Our DFT code, r²SCAN single point with independent-particle optics, 2 runs (18 atoms, 144 k-points, spin-polarised): 67 s (1 k-point for the optics, 73 empty bands) and 9.9 min (109 empty bands, k·p interpolation between the k-points) on 16 vCPUs (Intel Xeon).", "Together these used 8.0 vCPU-hours."]}}